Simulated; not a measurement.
{"formula": "Sr2MgGe2O7", "space_group": "P-42_1m", "property": "point defect", "of": {"defect": "La on Sr's site"}, "method": {"name": "HSE06 supercell at one k-point, with the atoms held where r²SCAN left them after a search in PBEsol, and corrected for its size", "program": "VASP 6.6.1, with our DFT code for the band gap and the permittivities, and pydefect 0.10.1 for the correction", "known_error": "Twenty donors' levels were 0.13 eV from measured ones on average, but the eight deeper than 0.1 eV were 0.3 off and the worst 1.2."}, "notes": ["Charges from +1 to −1 were calculated, in a supercell of 48 atoms whose images lie 9.8 Å apart. There, at one mean-value k-point, away from Γ, VASP relaxed twelve defect structures with PBEsol, and then, with r²SCAN, the best at each charge that the defect held. A relaxation stops, often at its first step in the second functional, once it is predicted to gain under 4 meV more in the first or 8 meV in the second, and that gain is counted. One that runs out of steps may have up to 50 meV left. The size correction (after Kumagai and Oba) uses a static permittivity of 7.1 to 9.6 by axis.", "Where La has a partly filled d or f shell, its levels are less sure, since its structures and spins come from semilocal functionals, and a hybrid too can misplace such a shell.", "This La has its usual valence at a charge of +1, so at −1 the last electrons may be trapped on the host's atoms beside it. Only the nearest neighbours are listed, so longer bonds may be left out.", "The remaining notes are on the crystal's structure and ground state.", "The gap in r²SCAN is typically 20 to 30% too narrow, by our tests."], "caution": "Some of these results are doubtful; see the notes after them.", "values": {"host_band_gap_eV": 5.49, "stable_charges": null, "transition_levels": [{"charges": "+1/-1", "above_valence_band_eV": null, "below_conduction_band_eV": null}]}, "structure": {"cell": {"a": 8.175, "c": 5.318}, "sites": [["Sr", "4e", 0.1652, 0.6652, 0.4917], ["Mg", "2a", 0, 0, 0], ["Ge", "4e", 0.3572, 0.8572, 0.0505], ["O", "2c", 0, 0.5, 0.817], ["O", "4e", 0.3615, 0.8615, 0.7261], ["O", "8f", 0.0816, 0.1783, 0.7949]], "relaxed_in": "r²SCAN", "starting_structure": "a calculated one from the Materials Project"}, "ground_state": {"method": "r²SCAN", "program": "our DFT code", "energy_above_hull_meV_per_atom": 0, "magnetic_order": "none"}, "notes_on_the_results": {"notes": ["VASP then ran HSE06 on three of the defect's structures and on the perfect cell, with the atoms held. Those are the states that were stable in r²SCAN or might become so, with any other spin that lay lowest in PBEsol but that neither of the two could hold, and the hybrid hasn't tested any other charge. The valence-band top is the perfect cell's highest level, moved by r²SCAN's step from its k-point to the true top, and the gap of 5.5 eV is HSE06's by our DFT code.", "As the Fermi level rises through the gap, the defect's charge seems to go from +1 to −1. (+1/−1) isn't settled: at a charge of 0, the study in r²SCAN, with self-interaction taken out, traps its electron, and the hybrid binds it less than that study does, and by under 0.6 eV if at all, on a structure from that study. Whatever that state's energy, the charges +1 and −1 cross 4.95 eV above the valence-band top and 0.54 eV below the conduction-band bottom, so the donor level is at least that deep. The charge of −1 may not be stable at all, since the state at a charge of 0 may lie lower.", "Counting from the valence-band top, the study from r²SCAN's energies, in the same gap, has (+1/0) at 4.62 eV; (0/−1) unsettled at 5.09 eV. That study's energy at a charge of 0 isn't plain r²SCAN's, whose self-interaction tends to spread a carrier. The trapped electron's energy is taken from its orbital, as calculated in the same structure without that carrier. Not all of that study's levels are settled.", "At a charge of +1, it has 8 O at 2.47 to 2.72 Å, where Sr had 8 O at 2.57 to 2.88 Å. At a charge of −1, it has 7 O at 2.17 to 2.76 Å, where Sr had 8 O at 2.57 to 2.88 Å (of which 1 O is now 3.30 Å away), and lies 0.3 Å off the site, and one O atom has moved 1.0 Å off its site.", "With self-interaction taken out, the study in r²SCAN traps an electron 0.87 eV from the conduction-band bottom, at a charge of 0. Methods can differ by half an eV or more on such a carrier, even on one structure.", "These further numbers aren't settled. A state at a charge of 0 isn't counted, since a carrier is bound less than in r²SCAN with its self-interaction taken out. If it is counted, then by HSE06's own states, at +1, 0 and −1, the metastable (+1/0) lies 0.09 eV below the conduction-band bottom.", "HSE06 often makes so wide a gap too narrow, by a few tenths of an eV or, in the widest, by over 2 eV, so levels may lie further from one edge or both than is given, and one just inside the true gap may be missed."]}, "run_times": {"this_property": ["Our DFT code, r²SCAN single point (24 atoms, 24 k-points): 16 s on 4 vCPUs (AMD EPYC).", "Our DFT code, HSE06 single point with band energies (24 atoms, 16 k-points, bands at 2 k-points): 69 s on 16 vCPUs (AMD EPYC).", "Our DFT code, r²SCAN single point with band energies (24 atoms, 54 k-points, bands at 4 k-points): 33 s on 4 vCPUs (AMD EPYC).", "Our DFT code, r²SCAN DFPT Γ-point phonons, permittivity and Born charges with their ground state (24 atoms, 24 k-points, further k-points of its own for the field's response): 78 s on 16 vCPUs (AMD EPYC).", "pydefect, finite-size charge corrections, 21 runs: 2 to 3 s each on 4 vCPUs (AMD EPYC), summing to 55 s.", "Its runs, timed or not, include those on the perfect crystal, and the semilocal search for the defect's structures."]}}